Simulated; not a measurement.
{"material": "Pt₂Ge on GaN(000-1)", "family": "contacts to nitride semiconductors", "design": {"semiconductor": "GaN", "face": "(000-1)", "contact": "Pt2Ge"}, "name": "Pt₂Ge on GaN(000-1)", "semiconductor": "GaN", "semiconductor_face": "(000-1)", "contact": "Pt2Ge", "contact_structure": "Fe₂P type", "contact_space_group": "P-62m", "spin": "none, so any magnetic order is left out", "terminating_element": null, "segregated_element": null, "method": "Periodic cells of alternating semiconductor and contact, each with two interfaces and its own orientation of the contact, which takes the strain. The learned potential PET-MAD chose each cell's endings and arrangement. Our DFT code then relaxed all but the semiconductor's middle in r²SCAN (PAW, 480 eV). A barrier joins r²SCAN's Fermi level to the bulk's HSE06 band edges through the electrostatic potential in that middle, with spin–orbit coupling in the valence edge. It is the named face's, and the interface energy is the mean of that face's and the opposite one's. The interface energy is against the bulk semiconductor and the strained contact, whose strain energy is the learned potential's, at the chemical potentials given, which are in the middle of any range that is left free, and against the pure element for any added atoms. That with no reservoir has each cell at the potentials that favour it least, of those that the two crystals allow. A relaxation has settled once its forces are under 0.12 eV/Å and the next step promises under 0.03 eV, or once they are under 0.35 eV/Å and two steps have gained under 0.03 eV.", "check_against_measurements": {"summary": "This method failed its comparison with measurements on such contacts. Against published electron barriers of 13 contacts on GaN and AlN, it was 1.16 eV off (root mean square), though studies of n-type and p-type layers differ by more than that among themselves. Within one study, the difference between two contacts was 1.00 eV off, which is worse than the 0.42 eV of predicting none. AlGaN₂, BN, most compounds and interface energies are unchecked. That comparison came before the search was made to favour stoichiometric faces, and a rerun of most of its cases was still worse than predicting none. The calculated gaps of GaN and AlN are 3.15 and 5.61 eV, against a measured 3.43 (Liu et al., MRS Proceedings) and 6.02 (Physical Review B 82, 075208, 2010). So these values are this method's, and aren't known to be a real contact's.", "properties": {}}, "notes": ["on this polar face the barrier is rough, as the potential's slope in the semiconductor's middle is followed in a straight line to the face", "every interface is clean and at 0 K; the search lets the outer 3 to 4 Å of each crystal mix, which for a reactive metal can take up most or all of the contact, as that may be only 11 Å thick", "the search is short and can miss the lowest arrangement, and the barriers have no image lowering or band bending", "the k-mesh is shifted to leave out the zone's centre, so states at a band's very edge aren't sampled; a negative barrier means that the Fermi level lies in the band, and its size is rough", "VASP supplied the band edges' small steps from the k-mesh to the true extrema, and the spin–orbit shift", "in choosing the cells, any more or less N than a stoichiometric face has was priced at whichever end of the semiconductor's range of chemical potentials favours it least", "the search could add or remove outer atoms, so the element that meets the contact needn't be the one that usually ends this face"], "electron_barrier_eV": 1.53, "hole_barrier_eV": 1.62, "hse06_band_gap_eV": 3.15, "interface_energy_J_per_m2": 1.28, "interface_energy_with_no_reservoir_J_per_m2": 1.42, "values_are": "means over the cells", "cells_without_a_result": 0, "barrier_standard_error_eV": 0.19, "barrier_standard_error_is": "from the 0.27 eV by which such a contact's cells usually scatter", "chemical_potentials_against_the_elements_eV": {"Ga": -0.65, "N": -0.65, "Pt": -0.27, "Ge": -0.54}, "cells": [{"contact_face": "(10-10)", "contact_strains_percent": [3.2, -5.0], "area_angstrom2": 70.4, "formula": "Ga72Ge24N72Pt47", "electron_barrier_eV": 1.39, "hole_barrier_eV": 1.76, "interface_energy_J_per_m2": 1.41, "rough_electron_barrier_at_the_opposite_face_eV": 1.45, "k_mesh": [4, 2, 1], "largest_force_eV_per_angstrom": 0.107, "relaxation_settled": true, "thickest_mixed_layer_angstrom": 0.0, "contact_atoms": 71, "contact_atoms_over_3.6_angstrom_from_the_semiconductors": 52, "structure_from_the_learned_potential": {"lattice_angstrom": [[6.377, 0.0, 0.0], [0.0, 11.045, 0.0], [1.232, 0.037, 39.926]], "species": ["Ge", "Ge", "Ge", "Pt", "Pt", "Pt", "Pt", "Pt", "Ge", "Ge", "Pt", "Pt", "Pt", "Pt", "Ge", "Pt", "Pt", "Pt", "Ga", "Ga", "Ga", "Ga", "Ga", "Ga", "Ga", "Ga", "N", "N", "N", "N", "N", "N", "N", "N", "Ga", "Ga", "Ga", "Ga", "Ga", "Ga", "Ga", "Ga", "N", "N", "N", "N", "N", "N", "N", "N", "Ga", "Ga", "Ga", "Ga", "Ga", "Ga", "Ga", "Ga", "N", "N", "N", "N", "N", "N", "N", "N", "Ga", "Ga", "Ga", "Ga", "Ga", "Ga", "Ga", "Ga", "N", "N", "N", "N", "N", "N", "N", "N", "Ga", "Ga", "Ga", "Ga", "Ga", "Ga", "Ga", "Ga", "N", "N", "N", "N", "N", "N", "N", "N", "Ga", "Ga", "Ga", "Ga", "Ga", "Ga", "Ga", "Ga", "N", "N", "N", "N", "N", "N", "N", "N", "Ga", "Ga", "Ga", "Ga", "Ga", "Ga", "Ga", "Ga", "N", "N", "N", "N", "N", "N", "N", "N", "Ga", "Ga", "Ga", "Ga", "Ga", "Ga", "Ga", "Ga", "N", "N", "N", "N", "N", "N", "N", "N", "Ga", "Ga", "Ga", "Ga", "Ga", "Ga", "Ga", "Ga", "N", "N", "N", "N", "N", "N", "N", "N", "Ge", "Pt", "Ge", "Ge", "Pt", "Pt", "Pt", "Pt", "Pt", "Pt", "Pt", "Pt", "Ge", "Pt", "Ge", "Pt", "Ge", "Pt", "Pt", "Pt", "Pt", "Pt", "Pt", "Ge", "Ge", "Ge", "Pt", "Pt", "Pt", "Ge", "Ge", "Ge", "Pt", "Pt", "Pt", "Pt", "Pt", "Pt", "Ge", "Ge", "Ge", "Pt", "Pt", "Pt", "Pt", "Pt", "Pt", "Pt", "Pt", "Pt", "Ge", "Ge", "Ge"], "cartesian_positions_angstrom": [[5.685, 6.768, -15.362], [5.892, 2.744, -15.361], [5.703, 9.851, -15.346], [1.797, 10.079, -15.557], [1.777, 6.566, -15.57], [1.943, 2.758, -15.294], [4.195, 0.87, -15.032], [4.187, 4.674, -15.02], [3.112, 9.936, -13.452], [3.102, 6.674, -13.463], [1.292, 8.31, -13.227], [-0.061, 5.634, -13.233], [-0.013, 10.955, -13.209], [4.946, 8.304, -13.348], [4.02, 2.797, -13.239], [0.027, 2.758, -12.902], [2.328, 1.113, -12.917], [2.283, 4.473, -12.922], [1.559, 8.284, -10.761], [0.015, 5.528, -10.758], [6.368, 11.034, -10.735], [1.634, 2.751, -10.712], [4.773, 8.284, -10.779], [3.134, 0.077, -10.685], [3.144, 5.445, -10.697], [4.918, 2.747, -10.631], [3.171, 9.234, -10.135], [4.743, 6.423, -10.128], [4.777, 0.908, -10.055], [6.351, 9.192, -10.061], [1.597, 6.452, -10.056], [3.263, 3.617, -10.029], [0.07, 3.716, -9.987], [1.544, 0.928, -9.974], [3.179, 9.207, -8.143], [4.772, 6.437, -8.138], [6.366, 9.197, -8.109], [1.591, 6.449, -8.105], [4.783, 0.908, -8.084], [1.577, 0.919, -8.045], [0.026, 3.694, -8.047], [3.211, 3.661, -8.069], [4.764, 8.276, -7.493], [3.186, 11.034, -7.464], [3.187, 5.515, -7.477], [1.593, 8.29, -7.48], [4.806, 2.749, -7.448], [6.368, 5.542, -7.463], [6.364, 11.027, -7.445], [1.611, 2.762, -7.43], [-0.003, 5.533, -5.506], [1.595, 8.286, -5.518], [-0.005, -0.008, -5.495], [1.601, 2.763, -5.484], [3.19, 5.524, -5.514], [4.776, 8.28, -5.526], [3.189, -0.008, -5.506], [4.79, 2.757, -5.494], [4.778, 6.445, -4.874], [6.372, 9.194, -4.876], [4.779, 0.916, -4.867], [6.38, 3.688, -4.869], [1.596, 6.445, -4.877], [3.188, 9.2, -4.875], [1.594, 0.915, -4.87], [3.196, 3.684, -4.868], [4.783, 6.443, -2.917], [6.377, 9.204, -2.917], [4.783, 0.92, -2.917], [6.377, 3.682, -2.917], [1.594, 6.443, -2.917], [3.188, 9.204, -2.917], [1.594, 0.92, -2.917], [3.188, 3.682, -2.917], [0.0, 5.522, -2.277], [1.594, 8.284, -2.277], [0.0, 0.0, -2.277], [1.594, 2.761, -2.277], [3.188, 5.522, -2.277], [4.783, 8.284, -2.277], [3.188, 0.0, -2.277], [4.783, 2.761, -2.277], [0.0, 5.522, -0.32], [1.594, 8.284, -0.32], [0.0, 0.0, -0.32], [1.594, 2.761, -0.32], [3.188, 5.522, -0.32], [4.783, 8.284, -0.32], [3.188, 0.0, -0.32], [4.783, 2.761, -0.32], [4.783, 6.443, 0.32], [6.377, 9.204, 0.32], [4.783, 0.92, 0.32], [6.377, 3.682, 0.32], [1.594, 6.443, 0.32], [3.188, 9.204, 0.32], [1.594, 0.92, 0.32], [3.188, 3.682, 0.32], [4.783, 6.443, 2.277], [6.377, 9.204, 2.277], [4.783, 0.92, 2.277], [6.377, 3.682, 2.277], [1.594, 6.443, 2.277], [3.188, 9.204, 2.277], [1.594, 0.92, 2.277], [3.188, 3.682, 2.277], [0.0, 5.522, 2.917], [1.594, 8.284, 2.917], [0.0, 0.0, 2.917], [1.594, 2.761, 2.917], [3.188, 5.522, 2.917], [4.783, 8.284, 2.917], [3.188, 0.0, 2.917], [4.783, 2.761, 2.917], [0.002, 5.531, 4.868], [1.596, 8.288, 4.867], [0.0, -0.001, 4.87], [1.598, 2.762, 4.867], [3.188, 5.527, 4.862], [4.78, 8.291, 4.875], [3.19, 0.001, 4.869], [4.784, 2.76, 4.865], [4.777, 6.446, 5.501], [6.381, 9.203, 5.519], [4.784, 0.918, 5.514], [6.378, 3.686, 5.485], [1.599, 6.451, 5.514], [3.181, 9.209, 5.523], [1.594, 0.916, 5.507], [3.192, 3.688, 5.499], [6.374, 3.686, 7.427], [3.203, 3.693, 7.449], [4.767, 6.446, 7.448], [1.598, 0.912, 7.456], [1.607, 6.457, 7.467], [0.011, 9.196, 7.472], [4.783, 0.919, 7.47], [3.172, 9.221, 7.481], [1.597, 2.763, 8.036], [6.377, 5.535, 8.049], [4.792, 2.765, 8.077], [4.774, 8.29, 8.07], [0.006, 11.033, 8.117], [3.184, 5.526, 8.133], [3.186, 0.014, 8.136], [1.594, 8.281, 8.17], [1.6, 2.806, 9.955], [6.352, 5.531, 9.975], [4.722, 8.285, 9.994], [4.804, 2.77, 10.045], [6.36, 11.031, 10.069], [3.196, 5.507, 10.117], [3.201, 0.022, 10.118], [1.62, 8.284, 10.161], [0.017, 3.716, 10.572], [4.787, 6.463, 10.633], [3.197, 3.658, 10.634], [4.808, 0.938, 10.678], [1.568, 0.957, 10.672], [3.195, 9.231, 10.708], [1.571, 6.407, 10.75], [6.342, 9.17, 10.722], [1.299, 1.374, 12.518], [0.311, 3.727, 12.672], [1.161, 6.086, 12.631], [5.931, 8.905, 12.57], [3.185, 3.083, 12.661], [5.102, 6.595, 12.709], [5.222, 1.265, 12.761], [3.597, 9.755, 12.811], [1.797, 8.057, 13.926], [2.718, 0.92, 14.441], [0.437, 10.477, 14.146], [2.083, 4.722, 14.605], [3.723, 6.66, 14.806], [6.474, 2.301, 15.015], [4.124, 2.902, 14.897], [6.252, 6.504, 15.167], [4.468, 10.095, 15.01], [2.152, 6.462, 16.91], [2.196, 10.008, 16.385], [2.314, 2.723, 16.856], [4.402, 8.266, 16.646], [4.507, 0.866, 16.672], [4.407, 4.715, 16.5], [0.483, 8.348, 16.757], [0.628, 0.775, 16.907], [0.517, 4.49, 16.628], [5.92, 6.42, 18.272], [5.765, 10.083, 18.414], [5.85, 2.834, 18.261], [3.564, 6.479, 18.891], [3.372, 10.455, 18.615], [3.532, 2.8, 18.969], [1.769, 8.433, 18.974], [1.496, 1.037, 19.24], [1.654, 4.609, 19.074], [4.738, 8.281, 20.339], [5.007, 1.016, 20.394], [4.764, 4.66, 20.384], [0.355, 6.572, 20.558], [0.431, 10.049, 20.629], [0.37, 3.016, 20.605], [2.67, 6.41, 21.203], [2.812, 10.29, 21.072], [2.701, 2.79, 21.29], [5.396, 6.499, 22.602], [5.402, 10.166, 22.604], [5.418, 2.821, 22.61], [1.245, 8.369, 22.63], [1.24, 0.928, 22.961], [1.23, 4.681, 23.013], [3.734, 8.35, 22.72], [3.718, 0.984, 22.815], [3.706, 4.635, 22.878]]}, "structure_relaxed_in_r2scan": {"lattice_angstrom": [[6.377, 0.0, 0.0], [0.0, 11.045, 0.0], [1.188, 0.024, 39.884]], "species": ["Ge", "Ge", "Ge", "Pt", "Pt", "Pt", "Pt", "Pt", "Ge", "Ge", "Pt", "Pt", "Pt", "Pt", "Ge", "Pt", "Pt", "Pt", "Ga", "Ga", "Ga", "Ga", "Ga", "Ga", "Ga", "Ga", "N", "N", "N", "N", "N", "N", "N", "N", "Ga", "Ga", "Ga", "Ga", "Ga", "Ga", "Ga", "Ga", "N", "N", "N", "N", "N", "N", "N", "N", "Ga", "Ga", "Ga", "Ga", "Ga", "Ga", "Ga", "Ga", "N", "N", "N", "N", "N", "N", "N", "N", "Ga", "Ga", "Ga", "Ga", "Ga", "Ga", "Ga", "Ga", "N", "N", "N", "N", "N", "N", "N", "N", "Ga", "Ga", "Ga", "Ga", "Ga", "Ga", "Ga", "Ga", "N", "N", "N", "N", "N", "N", "N", "N", "Ga", "Ga", "Ga", "Ga", "Ga", "Ga", "Ga", "Ga", "N", "N", "N", "N", "N", "N", "N", "N", "Ga", "Ga", "Ga", "Ga", "Ga", "Ga", "Ga", "Ga", "N", "N", "N", "N", "N", "N", "N", "N", "Ga", "Ga", "Ga", "Ga", "Ga", "Ga", "Ga", "Ga", "N", "N", "N", "N", "N", "N", "N", "N", "Ga", "Ga", "Ga", "Ga", "Ga", "Ga", "Ga", "Ga", "N", "N", "N", "N", "N", "N", "N", "N", "Ge", "Pt", "Ge", "Ge", "Pt", "Pt", "Pt", "Pt", "Pt", "Pt", "Pt", "Pt", "Ge", "Pt", "Ge", "Pt", "Ge", "Pt", "Pt", "Pt", "Pt", "Pt", "Pt", "Ge", "Ge", "Ge", "Pt", "Pt", "Pt", "Ge", "Ge", "Ge", "Pt", "Pt", "Pt", "Pt", "Pt", "Pt", "Ge", "Ge", "Ge", "Pt", "Pt", "Pt", "Pt", "Pt", "Pt", "Pt", "Pt", "Pt", "Ge", "Ge", "Ge"], "cartesian_positions_angstrom": [[5.746, 6.804, -15.292], [5.893, 2.771, -15.31], [5.756, 9.774, -15.274], [1.848, 10.052, -15.578], [1.828, 6.532, -15.588], [1.936, 2.774, -15.399], [4.199, 0.81, -15.014], [4.157, 4.753, -15.016], [3.142, 9.957, -13.433], [3.114, 6.64, -13.438], [1.3, 8.302, -13.348], [-0.034, 5.524, -13.246], [0.039, 11.028, -13.229], [4.93, 8.28, -13.284], [4.079, 2.804, -13.3], [0.058, 2.747, -12.859], [2.358, 1.152, -12.938], [2.304, 4.426, -12.931], [1.527, 8.291, -10.815], [0.009, 5.517, -10.768], [6.371, 11.058, -10.748], [1.644, 2.752, -10.716], [4.731, 8.289, -10.754], [3.124, 0.084, -10.695], [3.132, 5.452, -10.718], [4.91, 2.753, -10.622], [3.13, 9.24, -10.137], [4.743, 6.42, -10.133], [4.77, 0.908, -10.058], [6.331, 9.207, -10.09], [1.582, 6.467, -10.079], [3.265, 3.629, -10.024], [0.074, 3.715, -9.977], [1.543, 0.936, -9.959], [3.161, 9.212, -8.15], [4.768, 6.434, -8.147], [6.358, 9.204, -8.13], [1.583, 6.455, -8.125], [4.778, 0.908, -8.089], [1.578, 0.923, -8.044], [0.026, 3.69, -8.046], [3.207, 3.666, -8.07], [4.756, 8.279, -7.506], [3.185, 11.035, -7.458], [3.179, 5.523, -7.48], [1.579, 8.293, -7.483], [4.802, 2.749, -7.442], [6.365, 5.544, -7.465], [6.36, 11.03, -7.445], [1.612, 2.765, -7.42], [-0.006, 5.536, -5.51], [1.588, 8.288, -5.523], [-0.009, -0.008, -5.498], [1.6, 2.765, -5.481], [3.185, 5.529, -5.518], [4.771, 8.283, -5.534], [3.187, -0.008, -5.506], [4.787, 2.758, -5.493], [4.776, 6.449, -4.876], [6.367, 9.195, -4.876], [4.778, 0.918, -4.864], [6.378, 3.691, -4.867], [1.593, 6.448, -4.876], [3.184, 9.199, -4.875], [1.591, 0.916, -4.868], [3.196, 3.69, -4.866], [4.783, 6.443, -2.917], [6.377, 9.204, -2.917], [4.783, 0.92, -2.917], [6.377, 3.682, -2.917], [1.594, 6.443, -2.917], [3.188, 9.204, -2.917], [1.594, 0.92, -2.917], [3.188, 3.682, -2.917], [0.0, 5.522, -2.277], [1.594, 8.284, -2.277], [0.0, 0.0, -2.277], [1.594, 2.761, -2.277], [3.188, 5.522, -2.277], [4.783, 8.284, -2.277], [3.188, 0.0, -2.277], [4.783, 2.761, -2.277], [0.0, 5.522, -0.32], [1.594, 8.284, -0.32], [0.0, 0.0, -0.32], [1.594, 2.761, -0.32], [3.188, 5.522, -0.32], [4.783, 8.284, -0.32], [3.188, 0.0, -0.32], [4.783, 2.761, -0.32], [4.783, 6.443, 0.32], [6.377, 9.204, 0.32], [4.783, 0.92, 0.32], [6.377, 3.682, 0.32], [1.594, 6.443, 0.32], [3.188, 9.204, 0.32], [1.594, 0.92, 0.32], [3.188, 3.682, 0.32], [4.783, 6.443, 2.277], [6.377, 9.204, 2.277], [4.783, 0.92, 2.277], [6.377, 3.682, 2.277], [1.594, 6.443, 2.277], [3.188, 9.204, 2.277], [1.594, 0.92, 2.277], [3.188, 3.682, 2.277], [0.0, 5.522, 2.917], [1.594, 8.284, 2.917], [0.0, 0.0, 2.917], [1.594, 2.761, 2.917], [3.188, 5.522, 2.917], [4.783, 8.284, 2.917], [3.188, 0.0, 2.917], [4.783, 2.761, 2.917], [-0.001, 5.535, 4.869], [1.594, 8.292, 4.869], [-0.002, 0.001, 4.871], [1.595, 2.765, 4.869], [3.185, 5.53, 4.864], [4.778, 8.294, 4.878], [3.187, 0.003, 4.871], [4.78, 2.763, 4.868], [4.776, 6.451, 5.502], [6.38, 9.206, 5.522], [4.782, 0.92, 5.515], [6.375, 3.69, 5.484], [1.597, 6.456, 5.512], [3.179, 9.213, 5.527], [1.592, 0.92, 5.507], [3.189, 3.692, 5.5], [6.369, 3.69, 7.426], [3.196, 3.696, 7.453], [4.764, 6.454, 7.45], [1.594, 0.916, 7.458], [1.602, 6.464, 7.466], [0.009, 9.202, 7.478], [4.78, 0.922, 7.473], [3.166, 9.227, 7.489], [1.589, 2.767, 8.032], [6.374, 5.542, 8.047], [4.788, 2.768, 8.073], [4.772, 8.3, 8.074], [0.004, 11.039, 8.125], [3.18, 5.535, 8.127], [3.182, 0.022, 8.14], [1.59, 8.285, 8.18], [1.588, 2.816, 9.957], [6.343, 5.534, 9.976], [4.718, 8.295, 10.004], [4.796, 2.774, 10.045], [6.354, 11.04, 10.08], [3.192, 5.507, 10.112], [3.196, 0.031, 10.127], [1.614, 8.288, 10.178], [0.008, 3.723, 10.572], [4.782, 6.473, 10.624], [3.184, 3.661, 10.608], [4.803, 0.941, 10.685], [1.563, 0.965, 10.69], [3.192, 9.239, 10.719], [1.565, 6.405, 10.77], [6.336, 9.179, 10.736], [1.311, 1.432, 12.524], [0.252, 3.733, 12.681], [1.15, 6.069, 12.636], [5.925, 8.915, 12.584], [3.234, 3.109, 12.651], [5.084, 6.603, 12.691], [5.251, 1.234, 12.775], [3.573, 9.776, 12.804], [1.802, 8.048, 13.945], [2.622, 0.854, 14.467], [0.358, 10.427, 14.24], [2.098, 4.748, 14.567], [3.748, 6.668, 14.817], [6.457, 2.338, 15.006], [4.094, 2.842, 14.87], [6.241, 6.478, 15.162], [4.395, 10.073, 15.032], [2.19, 6.46, 16.875], [2.216, 10.08, 16.57], [2.297, 2.748, 16.801], [4.449, 8.269, 16.657], [4.466, 0.899, 16.654], [4.403, 4.652, 16.467], [0.522, 8.354, 16.685], [0.581, 0.837, 16.908], [0.517, 4.511, 16.65], [5.899, 6.401, 18.261], [5.787, 10.11, 18.383], [5.814, 2.829, 18.296], [3.563, 6.474, 18.863], [3.428, 10.339, 18.745], [3.489, 2.774, 18.925], [1.676, 8.355, 18.994], [1.501, 0.984, 19.212], [1.63, 4.589, 19.06], [4.795, 8.285, 20.351], [4.912, 0.971, 20.409], [4.803, 4.622, 20.384], [0.4, 6.504, 20.52], [0.426, 10.026, 20.607], [0.37, 2.924, 20.598], [2.711, 6.408, 21.152], [2.77, 10.223, 21.114], [2.698, 2.774, 21.244], [5.497, 6.484, 22.564], [5.48, 10.144, 22.605], [5.448, 2.791, 22.612], [1.303, 8.331, 22.666], [1.261, 0.937, 23.004], [1.245, 4.648, 22.988], [3.812, 8.308, 22.727], [3.748, 0.946, 22.791], [3.738, 4.642, 22.789]]}}, {"contact_face": "(0001)", "contact_strains_percent": [-5.0, -5.0], "area_angstrom2": 35.2, "formula": "Ga36Ge11N36Pt18", "electron_barrier_eV": 1.67, "hole_barrier_eV": 1.48, "interface_energy_J_per_m2": 1.15, "rough_electron_barrier_at_the_opposite_face_eV": 1.5, "k_mesh": [6, 6, 1], "largest_force_eV_per_angstrom": 0.116, "relaxation_settled": true, "thickest_mixed_layer_angstrom": 0.0, "contact_atoms": 29, "contact_atoms_over_3.6_angstrom_from_the_semiconductors": 21, "structure_from_the_learned_potential": {"lattice_angstrom": [[6.377, 0.0, 0.0], [3.188, 5.523, 0.0], [3.523, 0.702, 37.154]], "species": ["Pt", "Pt", "Ge", "Ge", "Ge", "Pt", "Pt", "Pt", "Ga", "Ga", "Ga", "Ga", "N", "N", "N", "N", "Ga", "Ga", "Ga", "Ga", "N", "N", "N", "N", "Ga", "Ga", "Ga", "Ga", "N", "N", "N", "N", "Ga", "Ga", "Ga", "Ga", "N", "N", "N", "N", "Ga", "Ga", "Ga", "Ga", "N", "N", "N", "N", "Ga", "Ga", "Ga", "Ga", "N", "N", "N", "N", "Ga", "Ga", "Ga", "Ga", "N", "N", "N", "N", "Ga", "Ga", "Ga", "Ga", "N", "N", "N", "N", "Ga", "Ga", "Ga", "Ga", "N", "N", "N", "N", "Ge", "Ge", "Pt", "Ge", "Pt", "Pt", "Pt", "Pt", "Pt", "Ge", "Pt", "Ge", "Pt", "Pt", "Pt", "Ge", "Pt", "Pt", "Ge", "Pt", "Ge"], "cartesian_positions_angstrom": [[8.289, 4.051, -15.053], [4.578, 2.008, -15.033], [5.718, 4.235, -15.018], [2.54, 2.34, -13.333], [5.803, 0.533, -13.336], [3.419, 0.113, -13.209], [4.117, 4.186, -13.018], [6.565, 2.794, -12.937], [4.841, 2.8, -10.781], [3.204, 0.019, -10.735], [7.871, 2.756, -10.674], [3.241, 5.442, -10.689], [4.835, 0.932, -10.116], [3.16, 3.607, -10.064], [1.595, 0.911, -10.062], [6.358, 3.74, -9.976], [4.797, 0.926, -8.127], [1.598, 0.914, -8.094], [3.18, 3.654, -8.091], [6.369, 3.698, -8.05], [3.188, 5.506, -7.481], [4.778, 2.753, -7.46], [7.961, 2.752, -7.455], [3.201, 0.021, -7.458], [-0.0, -0.004, -5.515], [1.593, 2.758, -5.5], [3.193, 0.008, -5.503], [4.781, 2.757, -5.503], [4.788, 0.918, -4.87], [6.375, 3.684, -4.875], [1.591, 0.916, -4.873], [3.187, 3.68, -4.874], [4.783, 0.92, -2.917], [6.377, 3.682, -2.917], [1.594, 0.92, -2.917], [3.188, 3.682, -2.917], [0.0, 0.0, -2.277], [1.594, 2.761, -2.277], [3.188, 0.0, -2.277], [4.783, 2.761, -2.277], [0.0, 0.0, -0.32], [1.594, 2.761, -0.32], [3.188, 0.0, -0.32], [4.783, 2.761, -0.32], [4.783, 0.92, 0.32], [6.377, 3.682, 0.32], [1.594, 0.92, 0.32], [3.188, 3.682, 0.32], [4.783, 0.92, 2.277], [6.377, 3.682, 2.277], [1.594, 0.92, 2.277], [3.188, 3.682, 2.277], [0.0, 0.0, 2.917], [1.594, 2.761, 2.917], [3.188, 0.0, 2.917], [4.783, 2.761, 2.917], [0.002, 0.004, 4.868], [1.597, 2.765, 4.867], [3.192, 0.006, 4.868], [4.782, 2.76, 4.874], [4.786, 0.917, 5.514], [6.379, 3.686, 5.496], [1.596, 0.926, 5.511], [3.186, 3.688, 5.506], [6.37, 3.69, 7.441], [1.589, 0.92, 7.466], [3.192, 3.703, 7.46], [4.796, 0.908, 7.479], [4.784, 2.766, 8.047], [7.962, 2.772, 8.1], [6.366, 5.518, 8.105], [0.02, 0.004, 8.138], [4.75, 2.695, 9.981], [7.983, 2.809, 10.035], [3.246, 0.032, 10.057], [6.354, 0.021, 10.146], [4.787, 0.928, 10.639], [3.209, 3.677, 10.642], [6.346, 3.679, 10.691], [1.625, 0.972, 10.76], [5.921, 3.519, 12.515], [2.064, 1.305, 12.564], [3.542, 3.196, 12.712], [8.912, 4.966, 14.057], [7.437, 2.896, 14.197], [5.084, 5.14, 14.194], [4.838, 1.603, 14.489], [7.417, 4.781, 16.383], [3.452, 3.522, 15.901], [2.809, 1.18, 16.087], [6.799, 0.832, 16.361], [5.764, 3.037, 16.556], [4.732, 1.459, 18.265], [5.343, 5.0, 18.284], [8.296, 2.498, 18.195], [9.222, 4.824, 18.208], [7.606, 4.899, 20.231], [3.745, 3.479, 20.203], [2.898, 1.228, 20.31], [6.888, 0.855, 20.258], [6.087, 3.07, 19.919]]}, "structure_relaxed_in_r2scan": {"lattice_angstrom": [[6.377, 0.0, 0.0], [3.188, 5.523, 0.0], [3.229, 0.824, 37.195]], "species": ["Pt", "Pt", "Ge", "Ge", "Ge", "Pt", "Pt", "Pt", "Ga", "Ga", "Ga", "Ga", "N", "N", "N", "N", "Ga", "Ga", "Ga", "Ga", "N", "N", "N", "N", "Ga", "Ga", "Ga", "Ga", "N", "N", "N", "N", "Ga", "Ga", "Ga", "Ga", "N", "N", "N", "N", "Ga", "Ga", "Ga", "Ga", "N", "N", "N", "N", "Ga", "Ga", "Ga", "Ga", "N", "N", "N", "N", "Ga", "Ga", "Ga", "Ga", "N", "N", "N", "N", "Ga", "Ga", "Ga", "Ga", "N", "N", "N", "N", "Ga", "Ga", "Ga", "Ga", "N", "N", "N", "N", "Ge", "Ge", "Pt", "Ge", "Pt", "Pt", "Pt", "Pt", "Pt", "Ge", "Pt", "Ge", "Pt", "Pt", "Pt", "Ge", "Pt", "Pt", "Ge", "Pt", "Ge"], "cartesian_positions_angstrom": [[8.492, 4.144, -15.09], [4.721, 1.982, -15.105], [5.861, 4.217, -15.09], [2.753, 2.368, -13.303], [5.959, 0.475, -13.314], [3.543, 0.096, -13.275], [4.352, 4.15, -12.976], [6.778, 2.715, -13.059], [4.753, 2.839, -10.758], [3.162, 0.028, -10.784], [7.824, 2.748, -10.691], [3.187, 5.456, -10.674], [4.785, 0.962, -10.124], [3.079, 3.628, -10.03], [1.561, 0.908, -10.063], [6.314, 3.746, -10.002], [4.762, 0.939, -8.136], [1.569, 0.918, -8.101], [3.134, 3.664, -8.083], [6.338, 3.704, -8.072], [3.156, 5.52, -7.478], [4.746, 2.766, -7.46], [7.92, 2.752, -7.446], [3.174, 0.025, -7.46], [-0.015, 0.002, -5.516], [1.575, 2.76, -5.499], [3.181, 0.011, -5.507], [4.767, 2.763, -5.506], [4.776, 0.924, -4.869], [6.362, 3.69, -4.872], [1.581, 0.919, -4.87], [3.173, 3.684, -4.873], [4.783, 0.92, -2.917], [6.377, 3.682, -2.917], [1.594, 0.92, -2.917], [3.188, 3.682, -2.917], [0.0, 0.0, -2.277], [1.594, 2.761, -2.277], [3.188, 0.0, -2.277], [4.783, 2.761, -2.277], [0.0, 0.0, -0.32], [1.594, 2.761, -0.32], [3.188, 0.0, -0.32], [4.783, 2.761, -0.32], [4.783, 0.92, 0.32], [6.377, 3.682, 0.32], [1.594, 0.92, 0.32], [3.188, 3.682, 0.32], [4.783, 0.92, 2.277], [6.377, 3.682, 2.277], [1.594, 0.92, 2.277], [3.188, 3.682, 2.277], [0.0, 0.0, 2.917], [1.594, 2.761, 2.917], [3.188, 0.0, 2.917], [4.783, 2.761, 2.917], [0.007, 0.002, 4.87], [1.602, 2.763, 4.868], [3.196, 0.004, 4.871], [4.787, 2.757, 4.876], [4.792, 0.914, 5.515], [6.384, 3.684, 5.495], [1.601, 0.924, 5.51], [3.192, 3.684, 5.505], [6.375, 3.686, 7.44], [1.596, 0.916, 7.466], [3.199, 3.694, 7.459], [4.804, 0.9, 7.481], [4.791, 2.758, 8.046], [7.968, 2.77, 8.098], [6.372, 5.513, 8.1], [0.03, -0.006, 8.134], [4.758, 2.686, 9.983], [7.984, 2.812, 10.034], [3.254, 0.026, 10.055], [6.37, 0.01, 10.147], [4.802, 0.914, 10.626], [3.22, 3.662, 10.647], [6.342, 3.678, 10.7], [1.636, 0.978, 10.744], [5.897, 3.515, 12.522], [2.093, 1.31, 12.547], [3.528, 3.219, 12.736], [8.854, 4.987, 13.993], [7.428, 2.894, 14.186], [5.046, 5.164, 14.165], [4.86, 1.599, 14.481], [7.418, 4.846, 16.374], [3.442, 3.524, 15.832], [2.759, 1.194, 15.942], [6.774, 0.833, 16.403], [5.778, 3.093, 16.477], [4.918, 1.639, 18.34], [5.303, 4.911, 18.268], [8.538, 2.286, 18.129], [9.158, 4.764, 18.165], [7.535, 4.965, 20.095], [3.658, 3.513, 20.228], [2.837, 1.274, 20.391], [6.844, 0.879, 20.175], [5.997, 3.125, 20.278]]}}], "notes_on_the_results": {"notes": ["the search could add or remove atoms at the chemical potentials given, as if from a reservoir, and the interface energy includes what that gained; had the two crystals been their only source, with pure elements left over, the same cells would give 1.42 J/m², or less if those elements reacted in turn"]}, "run_times": ["structure search with the learned potential PET-MAD, 2 runs (101 to 215 atoms): 585 to 1,034 s each on 16 vCPUs (AMD EPYC).", "r²SCAN relaxation in our DFT code, 2 runs (101 to 215 atoms): 191 to 365 s each on 16 vCPUs (AMD EPYC).", "r²SCAN single point in our DFT code (215 atoms): 774 s on 16 vCPUs (AMD EPYC).", "r²SCAN single point in our DFT code (101 atoms): 364 s on 16 vCPUs (AMD EPYC)."]}